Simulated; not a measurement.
{"formula": "K2NpI2Cl4", "space_group": "I4/mmm", "property": "Bader charges", "method": {"name": "r²SCAN+U (U = 1 eV on Np), with Bader's analysis of the density", "program": "our DFT code", "known_error": "In our tests on over 100 crystals, our DFT code's and VASP's mean charges of an element differed by 0.01 e in the median, and by about 0.3 e at most, in perchlorates, where our DFT code's match a calculation with all the electrons."}, "notes": ["A Bader charge is not an oxidation state: in a salt it's usually smaller, and in an alloy it also counts how the atoms share the space.", "Our own script averages the atoms' charges, and gives any maximum of the density on a bond between two like atoms of a non-metal or metalloid to those atoms.", "The values leave out spin–orbit coupling.", "The remaining notes are on the crystal's structure and ground state.", "The ground state's moments on neptunium are the spins alone, without the orbital moments that spin–orbit coupling brings. The real moments on neptunium, and their order, may be quite different, or they may vanish.", "With spin–orbit coupling a gap in r²SCAN+U is usually too narrow, so it needn't be nearer the real one than the gap without.", "r²SCAN+U can choose the wrong magnetic order, or give one to a crystal that really has none."], "structure": {"cell": {"a": 7.469, "c": 11.658}, "sites": [["K", "4d", 0, 0.5, 0.25], ["Np", "2a", 0, 0, 0], ["I", "4e", 0, 0, 0.2605], ["Cl", "8h", 0.2446, 0.2446, 0]], "relaxed_in": "r²SCAN+U (U = 1 eV on Np)", "starting_structure": "a calculated one from the Alexandria database"}, "values": {"mean_charges_e": {"K": 0.9, "Np": 2.21, "I": -0.63, "Cl": -0.69}, "mean_basin_volumes_Å3": {"K": 25.8, "Np": 18.9, "I": 52.6, "Cl": 36.6}}, "ground_state": {"method": "r²SCAN+U", "program": "our DFT code", "energy_above_hull_meV_per_atom": 83, "magnetic_order": "antiferromagnetic"}, "notes_on_the_results": {"notes": ["The remaining notes are on the crystal's structure and ground state.", "The spins lie 7.5 Å or more apart and hardly couple, so they would be paramagnetic at all but the lowest temperatures."]}, "run_times": {"this_property": ["Our DFT code, r²SCAN+U single point with Bader charges (18 atoms, 64 k-points, spin-polarised): 26 s on 16 vCPUs (Intel Xeon)."]}}